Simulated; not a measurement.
{"formula": "V6W3Ru", "space_group": "P2_1/m", "property": "Bader charges", "method": {"name": "r²SCAN, with Bader's analysis of the density", "program": "our DFT code", "known_error": "In our tests on over 100 crystals, our DFT code's and VASP's mean charges of an element differed by 0.01 e in the median, and by about 0.3 e at most, in perchlorates, where our DFT code's match a calculation with all the electrons."}, "notes": ["Sites are numbered by element in the order of the structure's list, and are given only where an element's atoms differ by 0.05 e or more.", "A Bader charge is not an oxidation state: in a salt it's usually smaller, and in an alloy it also counts how the atoms share the space.", "Our own script averages the atoms' charges, and gives any maximum of the density on a bond between two like atoms of a non-metal or metalloid to those atoms.", "Electrons between the atoms, as in an electride, count as an atom's unless the density has a maximum there.", "The values leave out spin–orbit coupling."], "values": {"mean_charges_e": {"V": 0.67, "W": -0.87, "Ru": -1.42}, "charges_of_unlike_sites_e": {"V1": 0.61, "V2": 0.48, "V3": 0.79, "V4": 0.68, "V5": 0.68, "V6": 0.79, "W1": -0.72, "W2": -0.83, "W3": -1.06}, "mean_basin_volumes_Å3": {"V": 10.6, "W": 19.0, "Ru": 19.0}}, "structure": {"cell": {"a": 7.423, "b": 4.303, "c": 9.083, "beta": 105.77}, "sites": [["V", "2e", 0.0483, 0.25, 0.3978], ["V", "2e", 0.149, 0.25, 0.7014], ["V", "2e", 0.2456, 0.25, 0.9986], ["V", "2e", 0.4495, 0.25, 0.6019], ["V", "2e", 0.653, 0.25, 0.198], ["V", "2e", 0.854, 0.25, 0.8024], ["W", "2e", 0.3489, 0.25, 0.2993], ["W", "2e", 0.5484, 0.25, 0.8991], ["W", "2e", 0.7543, 0.25, 0.4995], ["Ru", "2e", 0.9496, 0.25, 0.0999]], "relaxed_in": "r²SCAN", "starting_structure": "a calculated one from the Alexandria database"}, "ground_state": {"method": "r²SCAN", "program": "our DFT code", "energy_above_hull_meV_per_atom": 20, "magnetic_order": "none"}, "run_times": {"this_property": ["Our DFT code, r²SCAN single point with Bader charges (20 atoms, 320 k-points): 46 s on 16 vCPUs (AMD EPYC)."]}}